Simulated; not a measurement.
{"formula": "CuCdGaS3", "space_group": "Cm", "property": "Seebeck coefficient against doping and temperature", "of": {"carriers": "electrons"}, "method": {"name": "Boltzmann equation at a constant relaxation time, on HSE06's bands with spin–orbit coupling, as our own script fitted them to its levels and r²SCAN's", "program": "The DFT code and BoltzTraP2 26.3.1", "known_error": "In our tests on 16 doped crystals with gaps under 1 eV in r²SCAN, it missed 66 measured coefficients by 20 μV/K in the median, and nine in ten by under 70."}, "notes": ["BoltzTraP2 interpolated the bands from 408 k-points that symmetry leaves distinct, and misses further points near the edges by about 1 meV.", "Each mass is that of one parabolic band with as many electrons and the same conductivity or Seebeck coefficient.", "The values without an axis are for grains of all orientations side by side. In so low a symmetry the axes are the conductivity's principal ones, which are found anew at each doping and temperature.", "While one sign of carrier conducts, the coefficient depends on how the relaxation time changes with energy, and not on its length. The second set of values has scattering in proportion to the density of states, which in doped crystals missed measurements by more, nearly always falling short, and sometimes had the wrong sign.", "The highest power factor is sought among the dopings of 10¹⁷ to 10²¹ per cm³ that give the coefficient the carriers' own sign, and leave the Fermi level within 0.5 eV of the gap.", "Doping only moves the Fermi level in the static crystal's bands, which is crude at 10²¹ per cm³. Phonon drag and polarons are left out, and whether the crystal can be so doped or so heated isn't calculated.", "The remaining notes are on the crystal's structure and ground state.", "r²SCAN puts Cu's and Ag's filled d levels too high, so such a compound's gap is typically 0.6 to 1.1 eV too narrow, and can close."], "caution": "Some of these results are doubtful; see the notes after them.", "structure": {"cell": {"a": 12.859, "b": 3.847, "c": 5.548, "beta": 115.39}, "sites": [["Cu", "2a", 0, 0, 0], ["Cd", "2a", 0.3315, 0, 0.3166], ["Ga", "2a", 0.6579, 0, 0.6318], ["S", "2a", 0.1497, 0, 0.87], ["S", "2a", 0.5075, 0, 0.2279], ["S", "2a", 0.8307, 0, 0.6121]], "relaxed_in": "r²SCAN", "starting_structure": "a calculated one, made by putting other elements into a structure from the Materials Project or the Crystallography Open Database and relaxing it with the learned potential PET-OMat"}, "values": {"net_doping_per_cm3": [1e+18, 1e+19, 1e+20, 1e+21], "seebeck_coefficient_microvolt_per_K": {"300 K": [-275, -108, -29, null], "600 K": [-366, -181, -58, null], "900 K": [-422, -232, -88, null]}, "seebeck_coefficient_with_scattering_by_density_of_states_microvolt_per_K": {"300 K": [-224, -70, -8, null], "600 K": [-310, -130, -19, null], "900 K": [-362, -173, -33, null]}, "seebeck_coefficient_by_axis_microvolt_per_K": {"best conducting": {"300 K": [-276, -109, -31, null], "600 K": [-368, -183, -62, null], "900 K": [-426, -236, -96, null]}, "second": {"300 K": [-274, -108, -29, null], "600 K": [-365, -180, -58, null], "900 K": [-422, -231, -86, null]}, "third": {"300 K": [-273, -107, -27, null], "600 K": [-364, -178, -53, null], "900 K": [-418, -227, -78, null]}}, "conductivity_over_relaxation_time_1e18_per_ohm_m_s": {"300 K": [0.15, 1.4, 11, null], "600 K": [0.14, 1.3, 10, null], "900 K": [0.13, 1.2, 10, null]}, "conductivity_over_relaxation_time_by_axis_1e18_per_ohm_m_s": {"best conducting": {"300 K": [0.16, 1.6, 12, null], "600 K": [0.15, 1.5, 12, null], "900 K": [0.14, 1.4, 12, null]}, "second": {"300 K": [0.15, 1.4, 10, null], "600 K": [0.14, 1.3, 10, null], "900 K": [0.13, 1.2, 9.8, null]}, "third": {"300 K": [0.14, 1.3, 9.2, null], "600 K": [0.13, 1.2, 8.9, null], "900 K": [0.12, 1.1, 8.5, null]}}, "undoped_seebeck_coefficient_microvolt_per_K": {"900 K": -474}, "undoped_seebeck_coefficient_with_scattering_by_density_of_states_microvolt_per_K": {"900 K": -774}, "undoped_seebeck_coefficient_by_axis_microvolt_per_K": {"best conducting": {"900 K": -176}, "second": {"900 K": -645}, "third": {"900 K": -825}}, "undoped_conductivity_over_relaxation_time_1e18_per_ohm_m_s": {"900 K": 0.0011}, "undoped_conductivity_over_relaxation_time_by_axis_1e18_per_ohm_m_s": {"best conducting": {"900 K": 0.0015}, "second": {"900 K": 0.00095}, "third": {"900 K": 0.00079}}, "undoped_carriers_of_each_sign_per_cm3": {"900 K": 6700000000000000.0}, "fermi_level_above_the_conduction_band_bottom_eV": {"300 K": [-0.01, 0.08, 0.36, null], "600 K": [-0.09, 0.06, 0.35, null], "900 K": [-0.19, 0.01, 0.33, null]}, "conductivity_mass_in_electron_masses": {"300 K": [0.19, 0.2, 0.26, null], "600 K": [0.2, 0.21, 0.27, null], "900 K": [0.22, 0.23, 0.28, null]}, "seebeck_mass_in_electron_masses": {"300 K": [0.18, 0.18, 0.21, null], "600 K": [0.18, 0.19, 0.21, null], "900 K": [0.19, 0.19, 0.22, null]}, "highest_power_factor_over_relaxation_time_1e10_W_per_m_K2_s": {"300 K": 1.7, "600 K": 4.6, "900 K": 8.3}, "doping_at_that_power_factor_per_cm3": {"300 K": 7e+18, "600 K": 2e+19, "900 K": 4e+19}, "seebeck_coefficient_at_that_power_factor_microvolt_per_K": {"300 K": -134, "600 K": -134, "900 K": -135}, "gap_of_these_bands_eV": 1.42}, "ground_state": {"method": "r²SCAN", "program": "dft", "energy_above_hull_meV_per_atom": 28, "magnetic_order": "none"}, "notes_on_the_results": {"notes": ["The bands are r²SCAN's, corrected by a fit to HSE06's own levels at 59 k-points. Near the edges the fit misses a point that is left out of it by about 2 meV, on average.", "The bands have a gap of 1.42 eV, against a gap of 0.56 eV in r²SCAN with spin–orbit coupling.", "Within 0.3 eV of their bottom, the conduction bands have minima at Γ (one valley).", "The undoped values hang on the gap, and the coefficient above all on the assumption that electrons and holes have the same relaxation time. At 900 K they hold only for a perfect crystal, since a real one's defects can outnumber so few carriers. At 900 K the coefficient can be tens of μV/K off, since the sums count no state over 18 kT from the Fermi level. At 300 and 600 K the gap is too wide for the sums to give them.", "A null Seebeck coefficient at one doping is where the Fermi level would lie over 0.5 eV beyond the gap, which wasn't calculated."]}, "run_times": {"this_property": ["r²SCAN+SOC single point with band energies, 7 runs (6 atoms, 144 k-points): from 13 s (bands at 5 k-points) to 22 s (bands at 173 k-points) on 16 vCPUs (AMD EPYC), summing to 2.0 min.", "Gaussian-process model of a hybrid's correction to the bands, 3 runs: 2 to 3 s each on 4 vCPUs (Intel Xeon), summing to 7 s.", "HSE06+SOC single point with band energies, 2 runs (6 atoms, 48 k-points, light settings): 92 s (bands at 18 k-points) and 96 s (bands at 23 k-points) on 16 vCPUs (AMD EPYC).", "BoltzTraP2, band interpolation and Boltzmann transport (6 atoms, 8 bands, 408 irreducible k-points): 32 s on 4 vCPUs (Intel Xeon).", "BoltzTraP2, band interpolation and search for valleys (6 atoms, 8 bands, 408 irreducible k-points): 31 s on 4 vCPUs (Intel Xeon).", "Together these used 87 vCPU-minutes."]}}